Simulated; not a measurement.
{"property": "charge levels of a point defect", "host": "bulk 2H-MoS₂", "formula": "MoS2", "space_group": "P6_3/mmc", "defect": "Ta on a site of Mo", "symbol": "Ta_Mo", "method": "The defects' values and the gaps are calculated by DFT, and not measured. The main ones are the hybrid HSE06's, with r²SCAN's beside them where those were obtained. The program is the DFT code, a plane-wave PAW code, at 420 eV, with one mean-value k-point in each supercell. In every functional the cell is held at the measured lattice, and the host's sites and the distances between them are r²SCAN's. At each charge r²SCAN relaxed many starts in the small cell (sites, bonds made or broken, spins and random moves), and the best of those in the main cell. HSE06 then relaxed the best few at the charges that might be stable, with further starts where a carrier might settle on one atom. Charged cells have Kumagai and Oba's correction (Phys. Rev. B 89, 195205), by our own code, with the static permittivity. Band edges are the perfect crystal's in the same functional, a hybrid's from a coarse mesh plus r²SCAN's change to a fine one, and they aren't shifted to the measured gap. As a check of the size, r²SCAN's lowest structures were relaxed again in the large cell. There is no spin–orbit coupling, dispersion term or vibrational energy. Each run's spin is collinear and fixed. Open shells with no net spin were tried only on dangling bonds in a covalent crystal, or where some moments had turned over by themselves. Holes on separate anions were mostly tried only with parallel spins, so their net spin is undecided.", "known_error": "Against 60 measured levels of pairs, most of them in Si and none a deep one in an oxide, this method's HSE06 missed by 0.09 eV on average and by at most 0.42, so close levels or spins may be in the wrong order, and 14 of the 60 came out metastable or at or beyond a band's edge. Against 18 measured binding energies HSE06 missed by 0.21 eV on average and by at most 0.74, nearly always binding too strongly. Other functionals' values weren't checked against measurements. Levels in wide-gap oxides and nitrides are probably less sure, since they move with the share of exact exchange. The large cell moved about 95% of r²SCAN's levels and bindings by 0.09 eV or less, though it tends to move a layered host's further. Searching 61 defects again, with three times the random moves, found a lower state in HSE06 for 5 of them, by 0.2 to 0.5 eV, and at 7 of 183 stable charges.", "definitions": "Each charge has the lowest sites, shape and spin that were found for it, so a level may join states on unlike sites. Levels are thermodynamic. Stable charges, structures and unlabelled values are HSE06's. A level at or just beyond an edge is of a localised state, and may lie inside the real gap, above all where HSE06's is too narrow. Another functional's values are for the same charges, from its own valence band, and may lie outside its own gap. They're left out where no such state was obtained in it, or its lowest isn't counted. A state isn't counted if a carrier has over 30% of its weight spread on the far half of the atoms, so shallow, hydrogen-like levels are missing, and such a donor or acceptor shows as charged across the gap. Nor is one in which the host breaks down at an extreme charge, by joining its anions with more holes than the parts bring or by further atoms leaving their sites, though most that have a milder charge's shape do count, as do most pairs with v_O at +2. Such states weren't searched in full. A state's energy is its cell's less the perfect cell's, with its electrons exchanged at the valence band's top and no reservoir for its atoms. Its nearest atoms are in Å from its middle. An atom's moment is the spin in its share of the cell, which can be a neighbour's dangling bond's. A small v is a vacancy.", "notes_with_values_in_HSE06_unless_they_name_another_method": ["Some of these results are doubtful; see the notes after them."], "band_gap_eV": {"HSE06": 1.44, "r2SCAN": 1.0}, "stable_charges_in_HSE06": [-1], "charge_transition_levels": [], "states": [{"method": "HSE06", "charge": -1, "stable_for_fermi_levels_eV": [0.0, 1.44], "net_spin_μB": 0, "structure": "One Ta lies on a 6-fold site of Mo, with 6 S at 2.43 Å.", "energy_eV": {"HSE06": -4975.436}, "of_which_Kumagai_Oba_correction_eV": 0.129, "nearest_atoms": ["Ta 0.00 0.00 0.00", "S -1.62 -0.94 -1.55", "S 1.62 -0.94 -1.55", "S -1.62 -0.94 1.55", "S 1.62 -0.94 1.55", "S 0.00 1.87 -1.55", "S 0.00 1.87 1.55", "Mo -3.19 0.00 0.00", "Mo 3.19 0.00 0.00", "Mo -1.60 2.76 0.00", "Mo -1.59 -2.77 0.00", "Mo 1.60 -2.77 0.00", "Mo 1.60 2.77 0.00"]}], "search": {"charges_tried": [-3, -2, -1, 0, 1, 2, 3], "r2SCAN_relaxations_in_the_small_cell": 288, "r2SCAN_relaxations_in_the_main_cell": 7, "HSE06_relaxations": 3}, "host_crystal": {"lattice": "measured (Physical Review B 65, 0921051, 2002), with the atoms relaxed in r²SCAN", "primitive_cell_Å": ["3.1690 0.0000 0.0000", "-1.5845 2.7444 0.0000", "0.0000 0.0000 12.3240"], "atoms_Å": ["Mo 0.0000 1.8296 3.0810", "Mo 1.5845 0.9148 9.2430", "S 0.0000 1.8296 7.6898", "S 1.5845 0.9148 4.6342", "S 1.5845 0.9148 1.5278", "S 0.0000 1.8296 10.7962"], "static_permittivity_in_r2SCAN_xx_yy_zz": [14.9, 14.9, 6.0], "supercells": {"small": {"atoms": 72, "nearest_image_Å": 11}, "main": {"atoms": 120, "nearest_image_Å": 12.7, "matrix": [[4, 0, 0], [0, -1, -1], [3, 5, 0]], "k_point": [0.23, 0.27, 0.25]}, "large": {"atoms": 240, "nearest_image_Å": 17.6}}}, "notes_on_the_results": {"notes_with_values_in_HSE06_unless_they_name_another_method": ["Ta_Mo(0) has a state whose carrier is too diffuse for this cell (32% of it is on the far half of the atoms), which isn't counted. As the cell gives it, it would be stable by up to 0.09 eV, so a level near that band may be missing."]}, "run_times": ["search of many r²SCAN relaxations, four at a time, in the small cell, 7 runs (72 atoms): 492 to 2,070 s each on 16 vCPUs (AMD EPYC).", "r²SCAN relaxation, in the main cell, 8 runs: 49 to 148 s each on 8 vCPUs (AMD EPYC).", "HSE06 band edges, in the primitive cell (6 atoms): 14 s on 32 vCPUs (AMD EPYC).", "r²SCAN band edges, in the primitive cell, 2 runs (6 atoms): 10 s each on 32 vCPUs (AMD EPYC).", "HSE06 relaxation, in the main cell, 4 runs: 6 to 10 s each on one H100.", "r²SCAN relaxation, in the large cell: 50 s on 32 vCPUs (AMD EPYC).", "r²SCAN relaxation, in the large cell, 3 runs: 5 to 8 s each on one H100."]}